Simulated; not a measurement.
{"fragment": "CH3CCHC", "formula": "C4H4", "face": "Rh(100)", "about": "Part of a network of reactions for the thermal atomic layer deposition of Rh on itself. The slab was cut from the crystal at rev-vdW-DF2's lattice (a = 3.811 Å), and is 7.6 Å thick, with its lowest 60% of atoms held. In rev-vdW-DF2 its surface energy is 14% above that of the lowest face that was tried, (111). In rev-vdW-DF2's tests of this slab with Cl, CO and an adatom, a finer k-mesh than the energies' moved an energy of adsorption by up to 0.01 eV (0.6%), a wider cell (where the site was the same) by 0.007 eV (0.4%), and more held layers by 0.02 eV (1.1%), where the percentages are of those energies' mean size.", "method": "Plane-wave PAW DFT. rev-vdW-DF2 made the structures and vibrations, from starts that learned potentials proposed, and r²SCAN+rVV10, optB88-vdW and RPBE are single points on those structures. optB88-vdW is close kin to rev-vdW-DF2, so their agreement shows little, and RPBE has no dispersion, so it binds large fragments too weakly. A star marks what is adsorbed. Each fragment is alone in its cell on a clean face, where a film that grows is crowded and rough. Energies are electronic, with no zero-point energy unless they say so. The slab is Rh80, with its lowest 48 atoms held, in a cell of 1.16 nm² by 25 Å, with a dipole correction. Its k-mesh is 2×2 shifted for structures and 3×3 for energies, which are extrapolated from a Gaussian smearing of 0.2 eV. Each energy had a search for lower electronic states. rev-vdW-DF2's also tested for a magnet, and the other methods have spin only where it found one. Free molecules and solids were relaxed in rev-vdW-DF2 too, in cells and meshes of their own, and each method has one cutoff for them and the slab. Atoms count as bonded within 1.22 times the sum of their covalent radii plus 0.1 Å, and hollows of different stacking aren't told apart. Wavenumbers are with the slab held still, so by the reduced mass the stretch of a bond to one of its atoms is too low, by up to about half where that atom is much the lighter.", "search": "The learned potential PET-MAD relaxed 112 starts, which were made by docking it at random sites. It then tried 64 changes to the lowest. Another learned potential relaxed 144 more starts. DFT relaxed 5 of the proposed structures.", "known_errors": ["Against 9 binding energies of H, O and small molecules on Ru, Rh and Ir, derived from measurements, the mean absolute error was 0.33 eV (29% of the mean size) in rev-vdW-DF2, 0.49 (43%) in r²SCAN+rVV10, 0.33 (29%) in optB88-vdW and 0.29 (25%) in RPBE. In rev-vdW-DF2, all of them were too strong. RPBE's error is mostly that of NH₃ and two alkanes, which it binds too weakly or not at all. In rev-vdW-DF2, 7 differences between them of over 0.2 eV (0.61 on average) were 25% off, and 100% had the right sign. So rev-vdW-DF2 missed our pass mark (0.2 eV and 25%, with differences under 50% off and 85% right in sign). Trends between faces are barely tested. No measured case had a halogen, a precursor or a large ligand, or was on Mo or a compound.", "A random 75 early fragments were searched again, about three times as hard and from another seed. In rev-vdW-DF2 that found a state over 0.1 eV lower (3% of a mean formation energy) in 6 of them, by at most 0.8 eV. The larger ones among them had had about 50 to 65 starts on PET-MAD, where later ones have 112."], "first_starts_that_became_something_else_on_PET-MAD": {"CH3CCC* + H*": 3}, "formation_energy_eV": {"reaction": "4 CH4(g) → CH3CCHC* + 6 H2(g)", "rev-vdW-DF2": 3.35, "r²SCAN+rVV10": 3.59, "optB88-vdW": 3.43, "RPBE": 4.8, "range": "1.45 eV, 38% of their mean size (0.24 eV without RPBE)", "signs": "agree"}, "in_rev-vdW-DF2": {"bonded": "C to 3 Rh; C to 1 Rh; C to 2 Rh", "bonds_to_the_slab_Å": {"C1–Rh(s)": [1.92, 1.95, 2.37], "C2–Rh(s)": [2.21], "C4–Rh(s)": [2.02, 2.2]}, "own_bonds_Å": {"C1–C2": 1.43, "C2–H3": 1.1, "C2–C4": 1.42, "C4–C5": 1.5, "C5–H6": 1.1, "C5–H7": 1.11, "C5–H8": 1.1}, "bader_charge_e": -0.41, "bader_charges_e": {"C1": -0.32, "C2": -0.06, "H3": 0.07, "C4": -0.18, "C5": 0.02, "H6": 0.03, "H7": 0.0, "H8": 0.04}, "work_function_eV": {"clean": 5.37, "with_it": 4.81}, "d_band_centre_of_the_bonded_atoms_when_clean_eV": -1.7, "largest_move_of_a_slab_atom_Å": 0.23, "wavenumbers_cm-1": "104 113 160 190 294 346 359 398 471 591 800 915 957 1052 1120 1234 1335 1344 1377 1394 2799 2923 2968 2997", "poses_and_their_eV_above_it_on_the_structures_mesh": [["C to 3 Rh; C to 1 Rh; C to 2 Rh", 0.0], ["C to 4 Rh (×2); C to 2 Rh", 0.32]], "structure_Å": "C1 0.00 0.00 1.13; C2 -0.25 -1.06 2.06; H3 -0.86 -0.91 2.96; C4 0.38 -2.28 1.71; C5 0.48 -3.42 2.67; H6 -0.43 -3.51 3.28; H7 0.65 -4.40 2.17; H8 1.34 -3.25 3.35; Rh(s) -1.17 -1.85 0.22; Rh(s) -1.28 0.96 0.07; Rh(s) 1.45 0.83 0.12; Rh(s) 1.54 -1.91 0.09"}, "run_times": ["a search for a fragment's poses with the learned potential PET-MAD (88 atoms): 502 s on 16 vCPUs (AMD EPYC).", "relaxations with a learned potential, and not DFT (88 atoms): 14 s on one shared H100.", "rev-vdW-DF2 relaxation of a slab, 6 runs (80 to 88 atoms): 67 to 496 s each on 16 vCPUs (AMD EPYC, Intel Xeon).", "rev-vdW-DF2 single point on a slab, with a search for lower electronic states, 3 runs (80 to 88 atoms): 36 to 796 s each on 16 vCPUs (AMD EPYC, Intel Xeon).", "r²SCAN+rVV10 single point on a slab, with a search for lower electronic states, 2 runs (80 to 88 atoms): 157 to 231 s each on 16 vCPUs (AMD EPYC).", "optB88-vdW single point on a slab, with a search for lower electronic states, 2 runs (80 to 88 atoms): 76 to 129 s each on 16 vCPUs (AMD EPYC, Intel Xeon).", "RPBE single point on a slab, with a search for lower electronic states, 2 runs (80 to 88 atoms): 77 to 153 s each on 16 vCPUs (AMD EPYC, Intel Xeon).", "rev-vdW-DF2 force constants of an adsorbate by finite differences in the DFT code, 2 runs (88 atoms): 561 to 914 s each on 16 vCPUs (AMD EPYC, Intel Xeon)."]}